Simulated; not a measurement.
{"formula": "Cu2CdSnSeS3", "space_group": "Cm", "property": "refractive index and optical absorption", "method": {"name": "r²SCAN by independent particles, moved to HSE06's gap, without excitons, local fields, phonons or spin–orbit coupling", "program": "dft", "known_error": "In our tests on 54 crystals with direct gaps over 1.2 eV, it missed the refractive index measured below the gap by 3% on average, while Abbe numbers were about a quarter too high, and absorption near the edge was often only half the measured."}, "notes": ["The onsets share the error of HSE06's gap. In our tests on 80 compounds of Cu or Ag, HSE06 missed the measured gap by 0.35 eV on average, and was usually too narrow.", "The remaining notes are on the crystal's structure and ground state.", "The ground state's two gaps alone don't show whether spin–orbit coupling has inverted the bands.", "r²SCAN puts Cu's and Ag's filled d levels too high, so such a compound's gap is typically 0.6 to 1.1 eV too narrow, and can close."], "caution": "Some of these results are doubtful; see the notes after them.", "structure": {"cell": {"a": 7.982, "b": 7.986, "c": 6.79, "beta": 125.64}, "sites": [["Cu", "4b", 0, 0.2354, 0], ["Cd", "2a", 0.4932, 0, 0.4781], ["Sn", "2a", 0.9871, 0, 0.4844], ["Se", "2a", 0.3793, 0, 0.773], ["S", "2a", 0.886, 0, 0.7622], ["S", "4b", 0.3524, 0.2596, 0.208]], "relaxed_in": "r²SCAN", "starting_structure": "a calculated one from the Open Quantum Materials Database"}, "values": {"refractive_index_at_long_wavelengths": 2.92, "electronic_permittivity": 8.51, "refractive_index_at_589_nm": 3.14, "refractive_index_at_589_nm_by_polarisation": {"along b": 3.06, "at 3° from a": 3.09, "nearly perpendicular to the ab plane": 3.27}, "birefringence_at_long_wavelengths": 0.196, "birefringence_at_589_nm": 0.211, "abbe_number": null, "onset_of_direct_absorption_at_1_per_μm_eV": 0.99, "onset_above_band_gap_eV": 0.01, "onset_of_direct_absorption_at_10_per_μm_eV": 1.98, "direct_absorption_at_589_nm_per_μm": 12, "efficiency_of_an_ideal_solar_cell_0.5_μm_thick_by_direct_absorption_percent": 30.7}, "ground_state": {"method": "r²SCAN", "program": "dft", "energy_above_hull_meV_per_atom": 17, "magnetic_order": "none"}, "notes_on_the_results": {"notes": ["Every transition is moved up by 0.74 eV, which makes the least direct gap 0.98 eV, as in HSE06. That is also its band gap.", "The transition across r²SCAN's least direct gap, at Γ, is allowed: its Kane energy 2|p|²/m is 3.7 eV, as a mean over polarisations. That is summed over the 3 transitions within about 0.03 eV of the lowest.", "The polarisations' onsets lie close together: their spread, from where one reaches 1 per μm to where all do, is 0.02 eV.", "Up to 8 eV, the mean ε₂, smoothed, has peaks of 5.9 at 2.5 eV, 3.9 at 3.3 eV, 8.9 at 5.0 eV and 8.4 at 6.8 eV.", "Light of 589 nm lies above the direct gap, so the index there is the real part of a complex one, which we haven't tested and which can change fast with the wavelength. The mean index doesn't rise from 656 nm to 486, where it is 3.07 and 2.81, so it has no Abbe number.", "Sunlight (AM1.5G) offers 49.6 mA/cm² above the band gap of 0.98 eV, of which a film 500 nm thick on a mirror, with no reflection at its front, absorbs 48.6. With only the radiative loss of a perfect absorber with that gap, a film's efficiency would be 30.7%. That is as uncertain as the absorption near the edge.", "The shift exceeds the gap that it corrects, so the strength of the absorption near the edge is uncertain."]}, "run_times": {"this_property": ["HSE06 single point with band energies, 2 runs (8 atoms, 80 k-points): 53 s (bands at 1 k-point) and 61 s (bands at 5 k-points) on 16 vCPUs (AMD EPYC).", "HSE06 single point (8 atoms, 80 k-points): 45 s on 16 vCPUs (AMD EPYC).", "r²SCAN single point with independent-particle optics, 2 runs (8 atoms, 200 k-points): 43 s (1 k-point for the optics, 11 empty bands) and 18 min (34 empty bands) on 4 vCPUs (AMD EPYC).", "Together these used 2.0 vCPU-hours."]}}